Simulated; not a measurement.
{"formula": "CsTlUCl6", "space_group": "P-31c", "property": "relaxed structure and formation energy", "method": {"name": "r²SCAN+U (U = 1 eV on uranium)", "program": "dft", "known_error": "On oxides and halides of Ce and uranium in our tests, it missed measured formation enthalpies by 0.04 eV per atom on average."}, "notes": ["A learned potential took the relaxation's first steps, and DFT finished it. No distortion of lower symmetry was looked for, except any that an order of spins or orbitals brings, so the crystal may be unstable against one.", "The values with spin–orbit coupling rest on a further run, with no atom moved and the spins started along c. All the others leave it out.", "The hull is built from a list of measured and predicted phases of these elements, in the same method. Most of those were relaxed by a learned potential and then loosely by DFT, which in a few left the potential's cell as it was.", "The energies of the metals with a U, and of O₂, F₂ and Cl₂, each have a shift that is fitted to measured formation enthalpies.", "The formation energy is relative to bcc Cs, hcp Tl, uranium's fitted energy and Cl₂'s fitted energy.", "Our list of phases has no other structure of this formula, so none was compared.", "The moments on uranium are the spins alone, without the orbital moment, which opposes the spin and is usually as large or larger. The real moments on uranium, and their order, may be quite different, or they may vanish.", "Uranium has no stable isotope, so this crystal is radioactive.", "The formation energy isn't corrected for spin–orbit coupling.", "In our tests on UO₂, CeO₂ and CeF₃, the gap in r²SCAN+U was about 1 to 3 eV too narrow (against the measured gaps in Chen and Kaltsoyannis, J. Phys. Chem. C 126, 11426, 2022; Lukens et al., Chemical Science, 2023; and Itoh et al., Journal of Luminescence, 2009).", "With spin–orbit coupling a gap in r²SCAN+U is usually too narrow, so it needn't be nearer the real one than the gap without.", "r²SCAN+U can choose the wrong magnetic order, or give one to a crystal that really has none."], "caution": "Some of these results are doubtful; see the notes after them.", "values": {"formation_energy_eV_per_atom": -1.967, "energy_above_hull_meV_per_atom": 42, "band_gap_eV": 1.82, "gap_is_direct": false, "least_direct_gap_eV": 1.86, "density_g_per_cm3": 3.98, "volume_Å3_per_atom": 36.55, "magnetic_order": "ferromagnetic", "kind_of_order_is_decided_in_this_method": false, "net_moment_μB_per_formula_unit": 2.0, "band_gap_with_spin_orbit_eV": 1.48, "dimensions_of_bonding": 3, "is_polar": false, "nearest_neighbours_Å": {"U–Cl": 2.64, "Tl–Cl": 3.26, "Cs–Cl": 3.52}, "neighbours": {"Cs": "6 Cl at 3.52 Å", "Tl": "6 Cl at 3.26 Å", "U": "6 Cl at 2.64 Å [UCl₆ octahedron, angles 86 to 93°]", "Cl": "1 U at 2.64 Å, 1 Tl at 3.26 Å and 1 Cs at 3.52 Å"}, "lowest_mixture_of_other_formulas": [{"formula": "Cs2UCl6", "space_group": "P-3m1", "share_of_atoms": 0.5, "formation_energy_eV_per_atom": -2.285, "structure_is_from": "the Materials Project"}, {"formula": "Tl2UCl6", "space_group": "P2_1/c", "share_of_atoms": 0.5, "formation_energy_eV_per_atom": -1.733, "structure_is_from": "Alexandria"}], "energy_above_that_mixture_meV_per_atom": 42}, "structure": {"cell": {"a": 8.242, "c": 11.183}, "sites": [["Cs", "2c", "1/3", "2/3", 0.25], ["Tl", "2b", 0, 0, 0], ["U", "2d", "2/3", "1/3", 0.25], ["Cl", "12i", 0.0799, 0.3965, 0.6145]], "relaxed_in": "r²SCAN+U (U = 1 eV on uranium)", "before_relaxation": {"source": "a calculated one from the Alexandria database", "space_group": "P-31c", "cell": {"a": 8.216, "c": 11.898}, "sites": [["Cs", "2c", "1/3", "2/3", 0.25], ["Tl", "2b", 0, 0, 0], ["U", "2d", "2/3", "1/3", 0.25], ["Cl", "12i", 0.079, 0.3969, 0.6225]]}}, "notes_on_the_results": {"notes": ["Through its 6 Cl, Tl shares corners with 6 U. Through its 6 Cl, U shares corners with 6 Tl. That count leaves out Cs.", "The magnetic order is undecided, since the lowest states are too close to rank with confidence. The spins lie 7.3 Å or more apart and hardly couple, so they would be paramagnetic at all but the lowest temperatures.", "The gap depends on the order: in r²SCAN+U and on the same k-points, another state, with opposed spins and no net moment, has a gap that is 0.06 eV wider.", "Occupations of the f shells' natural orbitals, out of 1 for each spin, with U = 1 eV on uranium: U, majority 1.00, 0.99, 0.14 × 2, 0.07, 0.04 × 2 and minority 0.09 × 3, 0.04 × 2, 0.03, 0.00. These 5f orbitals are found without spin–orbit coupling, which would mix them, so the real states are combinations of them.", "The electrons with a U may settle in several states, and this is the lowest that a search found in this cell.", "The band gap is indirect, from Γ to M. Both edges of the gap belong to the majority spin. The least direct gap within one spin lies at M."]}, "run_times": {"relaxation_and_ground_state": ["The learned potential PET-OMat, first guess at the structure, which DFT may not use (18 atoms): 7 s on 4 vCPUs (Intel Xeon).", "r²SCAN+U single point, 8 runs (18 atoms): from 17 s (12 k-points, light settings) to 92 s (18 k-points, spin-polarised) on 4 vCPUs (Intel Xeon), summing to 7.0 min.", "r²SCAN+U single point, 3 runs (36 atoms, spin-polarised, light settings): from 18 s (6 k-points) to 47 s (16 k-points) on 16 vCPUs (Intel Xeon), summing to 96 s.", "r²SCAN+U search for the lowest filling of the orbitals, 2 runs (18 atoms, spin-polarised, light settings): 27 s (3 k-points) and 44 s (2×2×2 k-mesh) on 4 vCPUs (Intel Xeon).", "r²SCAN+U relaxation, 3 runs (18 atoms, spin-polarised): from 89 s (81 k-points, 2 steps) to 2.5 min (18 k-points, 9 steps) on 16 vCPUs (Intel Xeon), summing to 5.6 min.", "r²SCAN+U single point with band energies, 4 runs (18 atoms, spin-polarised): from 43 s (12 k-points, bands at 16 k-points) to 61 s (81 k-points, bands at 15 k-points) on 16 vCPUs (Intel Xeon), summing to 3.7 min.", "r²SCAN+U+SOC single point with band energies, 2 runs (18 atoms, 12 k-points): 3.0 min (bands at 16 k-points) and 21 min (with a search for the band edges over many further k-points) on 16 vCPUs (Intel Xeon).", "Together these used 9.8 vCPU-hours."]}}